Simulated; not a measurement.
{"formula": "MnVBr4", "space_group": "P2/m", "property": "altermagnetism and spin splitting", "method": {"name": "r²SCAN+U+rVV10 (U = 1.7 eV on Mn and 1 eV on V)", "program": "dft", "known_error": "Its classing of a given order agreed with a second analysis for all 137 antiferromagnets in our tests, so it is as sure as the calculated order and structure."}, "notes": ["These values belong to the calculated collinear order, which may well not be the real one, and another order would have others.", "The remaining notes are on the crystal's structure and ground state.", "In our tests on five chlorides and bromides, the gap in r²SCAN with a U was up to 1.5 eV too narrow.", "r²SCAN+U+rVV10 can choose the wrong magnetic order, or give one to a crystal that really has none."], "caution": "The crystal's structure or ground state is in some doubt; see the notes after the results.", "structure": {"cell": {"a": 6.608, "b": 3.819, "c": 6.23, "beta": 89.99}, "sites": [["Mn", "1a", 0, 0, 0], ["V", "1e", 0.5, 0.5, 0], ["Br", "2m", 0.3375, 0, 0.2406], ["Br", "2n", 0.1707, 0.5, 0.7563]], "relaxed_in": "r²SCAN+U+rVV10 (U = 1.7 eV on Mn and 1 eV on V)", "starting_structure": "a guess, made by putting other elements into another crystal's structure, and relaxing or resizing it with learned potentials"}, "values": {"is_altermagnet": false, "largest_spin_moment_within_a_sphere_μB": 4.54}, "ground_state": {"method": "r²SCAN+U+rVV10", "program": "dft", "energy_above_hull_meV_per_atom": 0, "magnetic_order": "antiferromagnetic"}, "notes_on_the_results": {"notes": ["In the calculated order, spins are opposed in 3/4 of the Mn–V pairs at 3.82 Å and in half of the Mn–Mn pairs at 3.82 Å. The real crystal's pattern can be another.", "It isn't an altermagnet, since a translation takes one spin's atoms to the other's, which makes the two spins' bands the same at every k-point. None of the orders that were searched is one.", "The remaining notes are on the crystal's structure and ground state.", "In its magnetic order, a distortion shifts atoms by up to 0.02 Å, which is averaged out in the structure that is given."]}}